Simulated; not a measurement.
{"formula": "AmTl9Po6", "space_group": "I4/m", "property": "Bader charges", "method": {"name": "r²SCAN+rVV10, with Bader's analysis of the density", "program": "our DFT code", "known_error": "In our tests on over 100 crystals, our DFT code's and VASP's mean charges of an element differed by 0.01 e in the median, and by about 0.3 e at most, in perchlorates, where our DFT code's match a calculation with all the electrons."}, "notes": ["Sites are numbered by element in the order of the structure's list, and are given only where an element's atoms differ by 0.05 e or more.", "A Bader charge is not an oxidation state: in a salt it's usually smaller, and in an alloy it also counts how the atoms share the space.", "Our own script averages the atoms' charges, and gives any maximum of the density on a bond between two like atoms of a non-metal or metalloid to those atoms.", "Electrons between the atoms, as in an electride, count as an atom's unless the density has a maximum there.", "The values leave out spin–orbit coupling.", "The remaining notes are on the crystal's structure and ground state.", "Nearly all the compounds of Am and Po from which the hull is built are copies of like elements' compounds, so a missing competing phase is likelier than usual.", "A partly filled 5f shell has several states in r²SCAN, and a calculation can end in one that is up to 0.1 eV per atom above the lowest, with another gap and another ranking of the magnetic orders. In our tests, r²SCAN's volumes for metals with moments on americium ran from 4 to 15% too large. In our tests against measurement, r²SCAN bound trivalent americium too weakly, by about 0.8 eV for each Am atom, and tetravalent by 0.4. So it can make americium divalent where it really isn't.", "The ground state's moments on americium are the spins alone, without the orbital moments that spin–orbit coupling brings. In trivalent americium, the usual kind, the orbital moment cancels the spin, so americium may really have no moment.", "DFT can miss strong correlation in the 5f bands of americium, so the real states at the Fermi level may be quite different.", "r²SCAN+rVV10 can give a metal moments that are too large, or that the real one lacks, and can choose the wrong order."], "caution": "The crystal's structure or ground state is in some doubt; see the notes after the results.", "values": {"mean_charges_e": {"Am": 1.35, "Tl": 0.32, "Po": -0.7}, "charges_of_unlike_sites_e": {"Po1": -0.75, "Po2": -0.68}, "mean_basin_volumes_Å3": {"Am": 24.5, "Tl": 30.1, "Po": 41.2}}, "structure": {"cell": {"a": 9.022, "c": 13.328}, "sites": [["Am", "2a", 0, 0, 0], ["Tl", "2b", 0, 0, 0.5], ["Tl", "16i", 0.1414, 0.3479, 0.339], ["Po", "4e", 0, 0, 0.2428], ["Po", "8h", 0.153, 0.3337, 0]], "relaxed_in": "r²SCAN+rVV10", "starting_structure": "a guess, made by putting other elements into another crystal's structure, with its cell estimated from like compounds, by learned potentials and a fit to DFT's volumes"}, "ground_state": {"method": "r²SCAN+rVV10", "program": "our DFT code", "energy_above_hull_meV_per_atom": 0, "magnetic_order": "ferromagnetic", "kind_of_order_is_decided_in_this_method": false}, "notes_on_the_results": {"notes": ["The remaining notes are on the crystal's structure and ground state.", "The magnetic order is undecided, since the lowest states are too close to rank with confidence.", "Spin–orbit coupling takes the ground state's density of states at the Fermi level from 0.37 to 0.53 per eV per atom. So large a change may come from a sharp peak, and is then unreliable."]}, "run_times": {"this_property": ["Our DFT code, r²SCAN+rVV10 single point with Bader charges (16 atoms, 6×6×6 k-mesh, spin-polarised): 62 s on 16 vCPUs (AMD EPYC)."]}}